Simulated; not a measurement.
{"formula": "SrMgSi", "space_group": "Pnma", "property": "point defect", "of": {"defect": "Tm on Sr's site"}, "method": {"name": "HSE06 supercell at one k-point, with the atoms held where r²SCAN left them after a search in PBEsol, and corrected for its size, with the 4f electrons of Tm held in the core, as many as Tm³⁺ has", "program": "VASP 6.6.1, with our DFT code for the band gap and the permittivities, and pydefect 0.10.1 for the correction", "known_error": "This sort of defect wasn't checked systematically, but donors' levels deeper than 0.1 eV were 0.3 eV from measured ones on average, and anion vacancies' 0.5 eV; any level at which the 4f shell of Tm gains or loses an electron is missing, and so is any charge that needs one."}, "notes": ["Only the nearest neighbours are listed, so longer bonds may be left out.", "A shallow level's depth isn't the hybrid's own, since the model takes its mass and permittivity from the study in r²SCAN.", "The remaining notes are on the crystal's structure and ground state.", "A real form can lie above another if it is made at high pressure or temperature. DFT can also misrank two forms, as r²SCAN puts rutile above anatase, and hcp Co above bcc."], "caution": "Some of these results are doubtful; see the notes after them.", "values": {"host_band_gap_eV": 0.35, "stable_charges": [1, 0], "transition_levels": [{"charges": "+1/0", "above_valence_band_eV": 0.35, "below_conduction_band_eV": 0.0, "kind": "shallow donor"}]}, "structure": {"cell": {"a": 7.82, "b": 4.597, "c": 8.476}, "sites": [["Sr", "4c", 0.0139, 0.25, 0.1843], ["Mg", "4c", 0.1427, 0.25, 0.5646], ["Si", "4c", 0.2824, 0.25, 0.8923]], "relaxed_in": "r²SCAN", "starting_structure": "a calculated one from the Materials Project"}, "ground_state": {"method": "r²SCAN", "program": "our DFT code", "energy_above_hull_meV_per_atom": 12, "magnetic_order": "none"}, "notes_on_the_results": {"notes": ["Charges from +1 to −1 were calculated, in a supercell of 48 atoms whose images lie 11.5 Å apart. There, at one mean-value k-point, away from Γ, VASP relaxed eleven defect structures with PBEsol, and then, with r²SCAN, the best at each charge that the defect held. A relaxation stops, often at its first step in the second functional, once it is predicted to gain under 4 meV more in the first or 8 meV in the second, and that gain is counted. One that runs out of steps may have up to 50 meV left. The size correction (after Kumagai and Oba) uses a static permittivity of 24 to 30 by axis, from our DFT code's perturbation theory with r²SCAN. That functional gives this crystal a direct gap of only 0.27 eV, so the permittivity is a rough one, from a coarse k-mesh that avoids the points of high symmetry.", "VASP then ran HSE06 on three of the defect's structures and on the perfect cell, with the atoms held. Those are the states that were stable in r²SCAN or might become so, and the hybrid hasn't tested any other charge. The valence-band top is the perfect cell's highest level, moved by r²SCAN's step from its k-point to the true top, and the gap of 0.4 eV is HSE06's by our DFT code.", "As the Fermi level rises through the gap, the defect's charge goes from +1 to 0. (+1/0) is shallow: no deeper state of its electron was found, and a hydrogen-like model with a calculated band mass of 0.4 free-electron masses binds it by under 0.01 eV. No negative state was found to be stable in the gap (though the crossing (+1/−1) lies only 0.27 eV inside the conduction band).", "Counting from the valence-band top, the study from r²SCAN's energies, in the same gap, has (+1/0) shallow, under 0.01 eV from the conduction-band bottom by a hydrogen-like model.", "At a charge of +1, it has 5 Si at 2.97 to 3.24 Å, 6 Mg at 3.34 to 3.62 Å and 2 Sr at 3.86 to 3.89 Å, where Sr had 5 Si at 3.25 to 3.33 Å, 6 Mg at 3.36 to 3.68 Å and 2 Sr at 3.88 Å.", "The 4f electrons of Tm are held in the core, so any band edge, level or trapping that they would bring is left out. At a charge of −1 the extra electrons spread widely from each of the search's usual starting structures that settled in PBEsol, whose conduction band lies too low. So four distorted starting structures were relaxed again at a k-point where that band lies 0.25 eV higher. None gave a settled structure with those electrons localised in the gap. A DX centre isn't ruled out.", "The remaining notes are on the crystal's structure and ground state.", "The crystal lies 12 meV per atom above another structure of this formula, one built by analogy with a form of BaMgSi, in space group P4/nmm.", "In r²SCAN, a gap as narrow as this crystal's is often half the real one, or less."]}, "run_times": {"this_property": ["Our DFT code, r²SCAN single point (12 atoms, 45 k-points): 5 s on 4 vCPUs (AMD EPYC).", "Our DFT code, HSE06 single point with band energies, 2 runs (12 atoms, 54 k-points, bands at 4 k-points): 80 to 91 s each on 16 vCPUs (Intel Xeon).", "Our DFT code, r²SCAN single point with band energies (12 atoms, 72 k-points, bands at 4 k-points): 7 s on 4 vCPUs (AMD EPYC).", "Our DFT code, r²SCAN DFPT permittivity and Born charges with their ground state (12 atoms, 45 k-points): 98 s on 16 vCPUs (Intel Xeon).", "Our DFT code, r²SCAN DFPT Γ-point phonons with their ground state (12 atoms, 45 k-points): 7.0 min on 16 vCPUs (Intel Xeon).", "pydefect, finite-size charge corrections, 14 runs: 2 to 3 s each on 4 vCPUs, summing to 36 s.", "Its runs, timed or not, include those on the perfect crystal, and the semilocal search for the defect's structures."]}}